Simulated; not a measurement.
{"fragment": "H", "formula": "H", "covered_by": "F*, 20 in the cell, or 12.7 a nm²", "face": "IrSi(011)", "about": "Part of a network of reactions for the thermal atomic layer deposition of IrSi on itself. The slab was cut from the crystal at rev-vdW-DF2's lattice (a = 5.556, b = 3.295, c = 6.265 Å), and is 7.4 Å thick, with its lowest 50% of atoms held and Si outermost. In rev-vdW-DF2 it had the lowest surface energy, by only 1 to 3%, of 38 endings of 9 low-index faces that aren't polar, each in its smallest cell, at chemical potentials midway between those of the film's equilibria with its two neighbouring solids. In rev-vdW-DF2's tests of this slab with Cl, CO and an adatom, a finer k-mesh than the energies' moved an energy of adsorption by up to 0.03 eV (1.6%), and more held layers by 0.07 eV (4.1%), where the percentages are of those energies' mean size.", "method": "Plane-wave PAW DFT in our DFT code. rev-vdW-DF2 made the structures and vibrations, from starts that learned potentials proposed, and r²SCAN+rVV10, optB88-vdW and RPBE are single points on those structures. optB88-vdW is close kin to rev-vdW-DF2, so their agreement shows little. RPBE has no dispersion, so it binds large fragments too weakly, to the slab and to each other. A star marks what is adsorbed. Energies are electronic, with no zero-point energy unless they say so. PET-MAD ran with D3 dispersion. The slab is Ir48Si48, with its lowest 48 atoms held, in a cell of 1.57 nm² by 22.5 Å, with a dipole correction. Its k-mesh is 2×2 shifted for structures and 2×2 shifted for energies, which are extrapolated from a Gaussian smearing of 0.2 eV. Each energy had a search for lower electronic states. rev-vdW-DF2's also tested for a magnet, and the other methods have spin only where it found one. In a bond or a structure the slab's atoms are marked (s) and the layer's (l), and z is from the slab's highest atom under the layer alone. Atoms count as bonded within 1.22 times the sum of their covalent radii plus 0.1 Å, and hollows of different stacking aren't told apart. Wavenumbers are with the slab held still, so by the reduced mass the stretch of a bond to one of its atoms is too low, by up to about half where that atom is much the lighter. The layer is held still too, so the stretch of a heavy atom's bond to one of its light atoms can be several times too low. The layer's copies are spectators, and whatever the equation names is added to them. Every structure has that same count, which stay whole on the slab but are arranged anew, and its energy is taken against the layer alone, as its own search arranged it, which needn't be the lowest way. What is added can squeeze the spectators into the rest of a small cell, which can cost more than on a wide face at this coverage. Only a metal atom that is added, bare or in a complex, may bond to spectators, and not if one of its ligands is their like. Any other bond to one counts as another species, and so as another step. Whether such a layer would form, or last at a process's temperature, isn't tested here.", "the_layer_alone_in_rev-vdW-DF2": {"copies_by_their_bonds": {"F to 1 Si": 14, "F to 1 Ir and 1 Si": 6}, "it_rebuilds_the_face": "It moves atoms of the slab by up to about 1.6 Å."}, "known_errors": ["Against 9 binding energies of H, O and small molecules on Ru, Rh and Ir, derived from measurements, the mean absolute error was 0.33 eV (29% of the mean size) in rev-vdW-DF2, 0.49 (43%) in r²SCAN+rVV10, 0.33 (29%) in optB88-vdW and 0.29 (25%) in RPBE. In rev-vdW-DF2, all of them were too strong. RPBE's error is mostly that of NH₃ and two alkanes, which it binds too weakly or not at all. In rev-vdW-DF2, 7 differences between them of over 0.2 eV (0.61 on average) were 25% off, and 100% had the right sign. So rev-vdW-DF2 missed our pass mark (0.2 eV and 25%, with differences under 50% off and 85% right in sign). Trends between faces are barely tested. No measured case had a halogen, a precursor or a large ligand, or was on Mo or a compound.", "That check is of clean faces. Among spectators only two values were checked, water's binding among O on Ru and CO's barrier to burning among O on Rh (with 0.44 of a layer, against the measured 0.5), and the mean absolute error was 0.18 eV (20% of the mean size) in rev-vdW-DF2, 0.33 (37%) in r²SCAN+rVV10, 0.18 (21%) in optB88-vdW and 0.27 (30%) in RPBE. These are too few for a pass.", "A lower arrangement may exist. A fragment that is no step's reactant has seldom had such a start.", "Of 161 random states and tops on covered faces, a search twice as long from another seed found one lower by over 0.1 eV for 29 (18%), by 1.12 eV at most, and only a higher one for 25. It found one for 1 of the 2 that had none.", "In 14 random cases with no spin in the narrower cells, VASP's r²SCAN+rVV10 gave the saddles' heights over their two ends within 0.008 eV of this program's on average (1.0% of their mean size), and 0.04 eV at worst."], "search": "The learned potential PET-MAD relaxed 120 starts, and then 64 changes to the lowest. Some were set aside, as one of the slab's atoms left its site (86 starts). Another learned potential relaxed the lowest again. DFT relaxed 4 of the proposed structures.", "reaction": "0.5 H2(g) → H*", "its_energy_eV": {"covered": {"r²SCAN+rVV10": -1.08, "optB88-vdW": -0.82, "RPBE": -0.7, "signs": "agree"}, "clean": {"rev-vdW-DF2": -0.36, "r²SCAN+rVV10": -0.53, "optB88-vdW": -0.29, "RPBE": -0.23}}, "rise_from_the_clean_face_eV": {"rev-vdW-DF2": -0.51, "r²SCAN+rVV10": -0.55, "optB88-vdW": -0.53, "RPBE": -0.47, "range": "0.08 eV, 16% of their mean size (0.04 eV without RPBE)", "signs": "agree"}, "in_rev-vdW-DF2": {"bonded": "H to 1 Ir", "bonded_on_the_clean_face": "H to 1 Ir", "bonds_to_the_slab_Å": {"H1–Ir(s)": [1.6]}, "bader_charge_e": -0.02, "work_function_eV": {"the_layer_alone": 6.96, "with_it": 6.94}, "wavenumbers_cm-1": "487 608 2139", "to_the_nearest_spectators_Å": ["H1–F(l) 2.62", "H1–F(l) 2.70", "H1–F(l) 2.79"], "structure_Å": "H1 0.00 0.00 -0.59; Ir(s) -0.30 -0.32 -2.13; F(l) 2.35 -0.13 0.57; F(l) 0.11 2.34 0.75; F(l) -2.45 -0.47 0.66"}, "doubts": ["Some of these results are doubtful; see the notes after them."], "notes_on_the_results": {"doubts": ["H*, with the layer, moves an atom of the slab by about 1.92 Å, so it doesn't simply lie on the face as that was cut.", "In rev-vdW-DF2 1 of 4 starts of H* didn't stay as they were. The lowest of those moved an atom of the surface by 2.4 Å, 0.13 eV below the given state, which may be short-lived.", "The layer itself may not last. In rev-vdW-DF2 a structure of it in which one of the slab's atoms left its site lay 0.42 eV lower, and was set aside."]}, "run_times": ["a search for a fragment's layers with the learned potential PET-MAD (120 atoms): 2,787 s on 16 vCPUs (AMD EPYC).", "anneals by molecular dynamics, and relaxations with a learned potential, and not DFT (116 atoms): 108 s on one shared H100.", "relaxations with a learned potential, and not DFT, 2 runs (116 to 117 atoms): 1 s each on one shared H100.", "rev-vdW-DF2 relaxation of a slab in our DFT code, 9 runs (116 to 117 atoms): 101 to 417 s each on 16 vCPUs (AMD EPYC, Intel Xeon).", "rev-vdW-DF2 single point on a slab in our DFT code, with a search for lower electronic states, 5 runs (116 to 117 atoms): 55 to 686 s each on 16 vCPUs (AMD EPYC, Intel Xeon).", "a search for a fragment's poses with the learned potential PET-MAD (97 atoms): 49 s on 16 vCPUs (AMD EPYC).", "a search for a fragment's poses among spectators with the learned potential PET-MAD (117 atoms): 1,463 s on 16 vCPUs (Intel Xeon).", "r²SCAN+rVV10 single point on a slab in our DFT code, with a search for lower electronic states, 3 runs (116 to 117 atoms): 160 to 321 s each on 16 vCPUs (AMD EPYC, Intel Xeon).", "optB88-vdW single point on a slab in our DFT code, with a search for lower electronic states, 3 runs (116 to 117 atoms): 39 to 59 s each on 16 vCPUs (AMD EPYC).", "RPBE single point on a slab in our DFT code, with a search for lower electronic states, 3 runs (116 to 117 atoms): 44 to 49 s each on 16 vCPUs (AMD EPYC, Intel Xeon).", "rev-vdW-DF2 force constants of an adsorbate by finite differences in our DFT code (117 atoms): 534 s on 16 vCPUs (Intel Xeon)."]}